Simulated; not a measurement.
{"formula": "Sr4AgGa3", "space_group": "Pmm2", "property": "optical response and colour of a metal", "method": {"name": "r²SCAN", "program": "dft", "known_error": "In our tests on 21 metals, its reflectance near 633 nm missed the measured one by 4 percentage points in the median, but by 19 to 28 in copper, TiN and AuAl₂, and in an earlier test by 38 in VN."}, "notes": ["The spectrum is that of independent particles, without local fields or spin–orbit coupling. The free electrons' damping isn't calculated, but taken as 0.1 eV. The transitions between bands are smeared by 0.1 eV, and their lifetimes, which would smooth peaks and dips, are left out.", "A reflectance is a flat surface's at normal incidence, and the colour is that of its mirror reflection in daylight. They and ε are means over polarisations. The film is free-standing and has that mean ε, and the sunlight is AM1.5G. The sphere is far smaller than the wavelength, and a value for a range is a mean over photon energy.", "The lowest plasmon is taken as the first energy at which ε₁ rises through zero with an ε₂ under 2, or under 5 if that zero is sharp. The strongest peak of energy loss can lie far higher. Over 8 eV ε₁ often grazes zero, so the plasmon can be many eV wide, and another zero could have counted. Its energy hasn't been tested against measurement."], "values": {"unscreened_plasma_energy_of_free_electrons_eV": 2.78, "least_unscreened_plasma_energy_over_polarisations_eV": 1.47, "polarisation_of_plasmon_and_onset": "along a", "lowest_plasmon_eV": 10.19, "interband_onset_eV": null, "reflectance_percent": {"450 nm": 48, "550 nm": 46, "633 nm": 49, "650 nm": 50}, "permittivity_at_633_nm": {"ε1": -3.2, "ε2": 9.9}, "interband_ε2": {"0.5 eV": 59, "0.75 eV": 31, "1 eV": 19, "1.25 eV": 18, "1.5 eV": 16, "2 eV": 9.7, "3 eV": 6.0, "5 eV": 4.0}, "plasmonic_quality_−ε1/ε2_at_633_nm": 0.33, "colour_CIELAB": {"L*": 74, "a*": 2, "b*": -1, "C*": 2}, "sunlight_absorbed_by_an_opaque_piece_percent": 45, "daylight_through_a_10_nm_film_percent": 42, "width_of_hyperbolic_range_eV": 0.0, "absorption_of_a_small_sphere_in_water_um2_per_um3": {"400 to 700 nm": 29, "700 to 1350 nm": 8.8}, "mean_interband_ε2_from_800_to_2500_nm": 25}, "structure": {"cell": {"a": 4.503, "b": 4.836, "c": 11.53}, "sites": [["Sr", "1a", 0, 0, 0], ["Sr", "1b", 0, 0.5, 0.494], ["Sr", "1c", 0.5, 0, 0.28], ["Sr", "1d", 0.5, 0.5, 0.7825], ["Ag", "1a", 0, 0, 0.6968], ["Ga", "1b", 0, 0.5, 0.1985], ["Ga", "1c", 0.5, 0, 0.581], ["Ga", "1d", 0.5, 0.5, 0.0793]], "relaxed_in": "r²SCAN", "starting_structure": "a calculated one from the Alexandria database"}, "ground_state": {"method": "r²SCAN", "program": "dft", "energy_above_hull_meV_per_atom": 49, "magnetic_order": "none"}, "notes_on_the_results": {"notes": ["The free electrons' plasma energy is 2.78 eV (3.4 along a, 3.1 along b and 1.5 along c). The plasmon is given for light polarised along a, where the crystal conducts best. That polarisation's ε₁ first rises through zero at 4.14 eV, but with an ε₂ of 3.4 that is too damped to count as a plasmon. With such a loss a zero counts only if its width is under a fifth of its energy, and this one's width is 1.30 eV. The lowest zero that is sharp, or has little loss, is the plasmon at 10.19 eV.", "Up to 8 eV, the mean ε₂ of the transitions between bands has a local peak of 5.1 at 4.4 eV. For light polarised along a, the ε₂ of the transitions between bands is already over 1 at 0.3 eV, the lowest energy that is looked at, so no onset is given. A clear window, in which it stays under 1 just above the plasmon, is looked for only where the plasmon lies under 5 eV.", "At 633 nm, by axis, ε is −6.3 + 8.5i along a, 1.2 + 6.3i along b and −4.6 + 15i along c. Depending on the polarisation, it reflects 60% along a, 31% along b and 56% along c, a contrast of 29 points.", "Between 0.5 and 5 eV, a small sphere of it in water absorbs with its most prominent peak at 3.53 eV, where its cross-section for each volume is 79 μm² per μm³ and ε is −2.0 + 3.0i for the polarisation that absorbs most. The sphere's plasmon needs ε₁ near −3.5 and a small ε₂.", "From 1.85 eV to 4.14 eV, ε₁ is negative for one polarisation and positive for another, and that is the widest of several such stretches. But to count as hyperbolic it has to be larger in size than ε₂ in both, and no such range is 0.05 eV wide. Within that stretch it comes nearest at 3.28 eV, where ε is −3.4 + 3.7i along a, 1.7 + 5.8i along b and −3.6 + 6.5i along c."]}, "run_times": {"this_property": ["r²SCAN single point with independent-particle optics (8 atoms, 240 k-points, 120-point k-mesh for the optics, 139 bands, k·p interpolation between the k-points): 1.7 min on 4 vCPUs (AMD EPYC)."]}}